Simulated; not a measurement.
{"formula": "FeTeCl7", "space_group": "P1", "property": "relaxed structure and formation energy", "method": {"name": "r²SCAN+U+rVV10 (U = 2.5 eV on Fe)", "program": "dft", "known_error": "On oxides and halides with a U in our tests, it missed measured formation enthalpies by 0.03 eV per atom and volumes by 2% on average. Its competing phases and elements may have used any of our builds. Put on one zero, their energies agreed within 0.13 meV per atom in nine of ten, but about one magnetic run in fifty ended in another state."}, "notes": ["The values with spin–orbit coupling rest on a further run, with no atom moved and the spins started along c. All the others leave it out.", "The hull is built from a list of measured and predicted phases of these elements, in the same method. Most of those were relaxed by a learned potential and then loosely by DFT, which in a few left the potential's cell as it was.", "The energies of the metals with a U, and of O₂, F₂ and Cl₂, each have a shift that is fitted to measured formation enthalpies.", "A label such as Fe1 counts that element's sites, in the structure's order.", "The formation energy is relative to Fe's fitted energy, trigonal Te and Cl₂'s fitted energy.", "Our list of phases has no other structure of this formula, so none was compared.", "In our tests on five chlorides and bromides, the gap in r²SCAN with a U was up to 1.5 eV too narrow.", "r²SCAN+U+rVV10 can choose the wrong magnetic order, or give one to a crystal that really has none."], "values": {"formation_energy_eV_per_atom": -0.846, "energy_above_hull_meV_per_atom": 18, "band_gap_eV": 2.54, "gap_is_direct": false, "least_direct_gap_eV": 2.57, "density_g_per_cm3": 2.83, "volume_Å3_per_atom": 28.16, "magnetic_order": "ferrimagnetic", "kind_of_order_is_decided_in_this_method": true, "net_moment_μB_per_formula_unit": 0.0, "formation_energy_with_spin_orbit_eV_per_atom": -0.841, "band_gap_with_spin_orbit_eV": 2.51, "dimensions_of_bonding": 0, "is_polar": true, "nearest_neighbours_Å": {"Fe–Cl": 2.15, "Te–Cl": 2.32}, "neighbours": {"Fe1 and Fe2": "4 Cl at 2.15 to 2.24 Å [FeCl₄ tetrahedron, angles 105 to 114°]", "Te1 and Te2": "3 Cl at 2.32 to 2.34 Å [TeCl₃ trigonal pyramid]", "Cl1, Cl2, Cl4, Cl5, Cl9, Cl11, Cl13 and Cl14": "1 Fe at 2.15 to 2.24 Å", "Cl3, Cl6, Cl7, Cl8, Cl10 and Cl12": "1 Te at 2.32 to 2.34 Å"}, "lowest_mixture_of_other_formulas": [{"formula": "TeCl4", "space_group": "C2/c", "share_of_atoms": 0.556, "formation_energy_eV_per_atom": -0.713, "structure_is_from": "the Materials Project"}, {"formula": "FeCl3", "space_group": "R-3", "share_of_atoms": 0.444, "formation_energy_eV_per_atom": -1.054, "structure_is_from": "the Materials Project"}], "energy_above_that_mixture_meV_per_atom": 18}, "measured": ["Measured at an unlisted temperature: a = 6.539 Å, b = 8.388 Å, c = 9.966 Å, α = 86.12°, β = 77.28° and γ = 82.54° (Zhurnal Neorganicheskoi Khimii 36, 2541, 1991; COD 1534442). The relaxed volume is 4.1% smaller. In the measured cell, the relaxed fractional coordinates put every atom within 0.15 Å of its measured place.", "Measured: volume 29.35 Å³/atom (diffraction)."], "structure": {"cell": {"a": 6.449, "b": 8.289, "c": 9.815, "alpha": 85.28, "beta": 77.41, "gamma": 82.4}, "sites": [["Fe", "1a", 0, 0, 0], ["Fe", "1a", 0.2566, 0.4247, 0.4519], ["Te", "1a", 0.4471, 0.3824, 0.9737], ["Te", "1a", 0.6939, 0.8104, 0.4305], ["Cl", "1a", 0.0522, 0.6413, 0.5495], ["Cl", "1a", 0.1559, 0.3737, 0.258], ["Cl", "1a", 0.1544, 0.505, 0.8849], ["Cl", "1a", 0.2255, 0.2166, 0.5987], ["Cl", "1a", 0.3394, 0.0535, 0.9458], ["Cl", "1a", 0.4218, 0.9254, 0.3173], ["Cl", "1a", 0.4807, 0.7998, 0.6539], ["Cl", "1a", 0.5603, 0.6264, 0.0148], ["Cl", "1a", 0.5954, 0.4788, 0.3931], ["Cl", "1a", 0.6764, 0.3549, 0.7568], ["Cl", "1a", 0.7948, 0.2138, 0.1007], ["Cl", "1a", 0.8185, 0.054, 0.4572], ["Cl", "1a", 0.9011, 0.9268, 0.8212], ["Cl", "1a", 0.9942, 0.7914, 0.1598]], "relaxed_in": "r²SCAN+U+rVV10 (U = 2.5 eV on Fe)", "before_relaxation": {"source": "a measured one from the Crystallography Open Database", "space_group": "P1", "cell": {"a": 6.539, "b": 8.388, "c": 9.966, "alpha": 86.12, "beta": 77.28, "gamma": 82.54}, "sites": [["Fe", "1a", 0, 0, 0], ["Fe", "1a", 0.2492, 0.4284, 0.4496], ["Te", "1a", 0.4476, 0.3822, 0.9719], ["Te", "1a", 0.6941, 0.8101, 0.4283], ["Cl", "1a", 0.0479, 0.6362, 0.5504], ["Cl", "1a", 0.1524, 0.3822, 0.2564], ["Cl", "1a", 0.1671, 0.501, 0.8838], ["Cl", "1a", 0.2086, 0.2213, 0.5886], ["Cl", "1a", 0.3294, 0.0504, 0.9456], ["Cl", "1a", 0.4332, 0.9208, 0.3152], ["Cl", "1a", 0.4878, 0.8036, 0.6435], ["Cl", "1a", 0.5654, 0.6171, 0.0082], ["Cl", "1a", 0.5765, 0.4736, 0.4], ["Cl", "1a", 0.6709, 0.345, 0.7607], ["Cl", "1a", 0.8007, 0.2108, 0.0926], ["Cl", "1a", 0.8192, 0.0447, 0.4513], ["Cl", "1a", 0.9034, 0.925, 0.8237], ["Cl", "1a", 0.9936, 0.7967, 0.1526]]}}, "notes_on_the_results": {"notes": ["DFT reaches this structure both by itself and after a learned potential has taken the relaxation's first steps. No distortion of lower symmetry was looked for, except any that an order of spins or orbitals brings, so the crystal may be unstable against one.", "The strongest bonds, judged by their lengths, form separate FeCl₄ and TeCl₃ groups, and the shortest contact between those is Te–Cl at 2.93 Å.", "Its opposed Fe moments are equal, as in an antiferromagnet, and it counts as ferrimagnetic only because no symmetry relates their sites.", "Occupations of the d shells' natural orbitals, out of 1 for each spin, with U = 2.5 eV on Fe: Fe1, majority 1.00 × 3, 0.99 × 2 and minority 0.25, 0.24 × 2, 0.13, 0.12; Fe2, majority 1.00 × 3, 0.99 × 2 and minority 0.26, 0.24, 0.23, 0.13 × 2.", "The band gap is indirect, from the zone-boundary point k = (0, 0.5, 0) to the zone-boundary point k = (0, 0, 0.5). Both edges of the gap belong to the spin of the negative moments. The least direct gap within one spin lies at a point near k = (0.11, 0.2, −0.3). Here k is in the reciprocal axes of the conventional cell."]}, "run_times": {"relaxation_and_ground_state": ["r²SCAN+U+rVV10 single point, 25 runs: from 12 s (18 atoms, 24 k-points, light settings) to 23 s (36 atoms, 16 k-points, spin-polarised, light settings) on 16 vCPUs (AMD EPYC), summing to 7.0 min.", "r²SCAN+U+rVV10 relaxation, 7 runs (spin-polarised): from 15 s (18 atoms, 24 k-points, 2 steps) to 82 s (36 atoms, 48 k-points, 2 steps) on 16 vCPUs (AMD EPYC), summing to 4.6 min.", "r²SCAN+U+rVV10 single point with band energies, 3 runs (18 atoms, spin-polarised): from 19 s (12 k-points, bands at 20 k-points) to 96 s (96 k-points, bands at 93 k-points) on 16 vCPUs (AMD EPYC), summing to 2.9 min.", "r²SCAN+U+rVV10+SOC single point with band energies (18 atoms, 12 k-points, bands at 20 k-points): 52 s on 16 vCPUs (AMD EPYC).", "Together these used 4.1 vCPU-hours."]}}